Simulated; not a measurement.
{"formula": "AmB4O7", "space_group": "Pmn2_1", "property": "magnetic ordering temperature, exchange couplings and magnons", "method": {"name": "r²SCAN fit to collinear orders' energies, with a classical Monte Carlo", "program": "The DFT code and UppASD 6.0.2", "known_error": "Our tests had too few crystals with such spins to give its error."}, "notes": ["These values belong to the calculated collinear order, which may well not be the real one, and another order would have others.", "The couplings are from the energies of collinear orders, with the relaxed crystal held. 17 runs were made, in cells of up to 96 atoms. The k-meshes have 15 to 60 points.", "The Curie–Weiss temperature is much rougher than an ordering temperature, and can have the wrong sign where couplings compete.", "With the same couplings, quantum spins S would have mean-field and Curie–Weiss temperatures (S + 1)/S times as large as these classical ones.", "The remaining notes are on the crystal's structure and ground state.", "Nearly all the compounds of Am from which the hull is built are copies of like elements' compounds, so a missing competing phase is likelier than usual.", "A partly filled 5f shell has several states in r²SCAN, and a calculation can end in one that is up to 0.1 eV per atom above the lowest, with another gap and another ranking of the magnetic orders. In our tests against measurement, r²SCAN bound trivalent americium too weakly, by about 0.8 eV for each Am atom, and tetravalent by 0.4. So it can make americium divalent where it really isn't.", "The ground state's moments on americium are the spins alone, without the orbital moments that spin–orbit coupling brings. In trivalent americium, the usual kind, the orbital moment cancels the spin, so americium may really have no moment.", "r²SCAN puts the filled 5f levels of americium too high and the empty ones too low, so the real gap may be much wider than r²SCAN's, as it was by 1.5 to 2 eV in our tests of three dioxides.", "With spin–orbit coupling a gap in r²SCAN is usually too narrow, so it needn't be nearer the real one than the gap without.", "r²SCAN can choose the wrong magnetic order, or give one to a crystal that really has none."], "caution": "Some of these results are doubtful; see the notes after them.", "values": {"curie_temperature_K": null}, "structure": {"cell": {"a": 10.775, "b": 4.449, "c": 4.248}, "sites": [["Am", "2a", 0, 0.2102, 0], ["B", "4b", 0.1218, 0.6741, 0.4736], ["B", "4b", 0.2487, 0.8224, 0.9988], ["O", "2a", 0, 0.769, 0.5799], ["O", "4b", 0.136, 0.728, 0.139], ["O", "4b", 0.1429, 0.359, 0.5447], ["O", "4b", 0.2212, 0.8697, 0.6428]], "relaxed_in": "r²SCAN", "starting_structure": "a guess, made by putting other elements into another crystal's structure, with its cell estimated from like compounds, by learned potentials and a fit to DFT's volumes"}, "ground_state": {"method": "r²SCAN", "program": "dft", "energy_above_hull_meV_per_atom": 0, "magnetic_order": "ferromagnetic", "kind_of_order_is_decided_in_this_method": false}, "notes_on_the_results": {"notes": ["Because of the f moments of Am, none of the figures below is given as a value.", "They are fitted to E = −Σ J e·e over pairs of unit vectors, so a positive J favours parallel spins. There are 7 couplings, out to 8.5 Å, which take in those of longer bonds. The fit misses the energies by 0.00 meV per spin, where those energies span 1.4 meV per spin. The spins are Am 7.0 μB, by the orders' net moments. Spin–orbit coupling is left out, and the functional describes the f moments of Am badly, so what follows may be far from the truth.", "The chief couplings in meV, each with the first atom's number of such neighbours: Am–Am −0.12 (2 at 4.25 Å), +0.10 (2 at 4.45 Å), +0.08 (4 at 6.09 Å), +0.30 (2 at 6.15 Å), +0.14 (2 at 6.15 Å), 0.00 (4 at 6.34 Å), 0.00 (2 at 8.50 Å).", "All of one atom's couplings add up to: Am +1.16 meV.", "In the model this order is stable against every small turn, so no spiral, canting or other order lies lower.", "In a classical Monte Carlo (UppASD) it orders at 3.3 K, against 4.5 K in mean field. The Curie–Weiss temperature is +4.5 K for these classical spins.", "Magnons, by UppASD's linear spin-wave theory without anisotropy: their band is 0.80 meV wide, and the stiffness D of ħω = Dq² is 2.0 meV Å², the geometric mean of three principal values that run from 1.4 to 3.0. That is an exchange stiffness A of 0.05 pJ/m.", "The remaining notes are on the crystal's structure and ground state.", "The magnetic order is undecided, since the lowest states are too close to rank with confidence.", "The gap depends on the order: in r²SCAN and on the same k-points, another state, with opposed spins and no net moment, has a gap that is 0.35 eV wider."]}, "run_times": {"this_property": ["r²SCAN single point, 16 runs (spin-polarised): from 24 s (24 atoms, 60 k-points) to 3.8 min (96 atoms, 16 k-points) on 16 vCPUs, summing to 28 min.", "r²SCAN single point (24 atoms, 60 k-points, spin-polarised): 50 s on 4 vCPUs (AMD EPYC).", "UppASD, classical Heisenberg Monte Carlo temperature scan with the model's ground state and spin waves (2 spins and 18 couplings per cell, supercells of some thousands of spins): 17 s on 16 vCPUs (AMD EPYC).", "Together these used 7.5 vCPU-hours."]}}